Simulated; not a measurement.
{"formula": "Sb2Se3", "space_group": "Pnma", "property": "sound speeds, the Debye temperature, and rough estimates of the thermal conductivity", "method": {"name": "Christoffel's equation for sound, starting from the crystal as relaxed in optB86b-vdW", "program": "VASP 6.6.1", "run_in": "optB86b-vdW", "by_quantity": ["Debye temperature, longitudinal speed of sound, transverse speed of sound: optB86b-vdW, from the elastic constants"], "in_general": "The elastic constants, from strained cells in the ground state's own method, give the speeds and the Debye temperature. Cahill's model gives the conductivity of a glass, and Slack's formula a rough one for the crystal, with no scattering calculated and the anharmonicity guessed from Poisson's ratio. In our test on 51 measured crystals, with r²SCAN's elastic constants, Slack's was typically off by a factor of 2.6, either way. The ground state's own program gives the stresses. Our own scripts fit the elastic constants to them, and apply the published formulas."}, "structure": {"cell": {"a": 11.91, "b": 4.019, "c": 11.477}, "sites": [["Sb", "4c", 0.0233, 0.25, 0.1701], ["Sb", "4c", 0.3518, 0.25, 0.9598], ["Se", "4c", 0.0547, 0.25, 0.6323], ["Se", "4c", 0.2138, 0.25, 0.3028], ["Se", "4c", 0.3712, 0.25, 0.5529]], "relaxed_in": "optB86b-vdW", "starting_structure": "a measured one from the Crystallography Open Database"}, "values": {"longitudinal_sound_speed_of_a_polycrystal_in_km/s": 2.83, "shear_sound_speed_of_a_polycrystal_in_km/s": 1.53, "Debye_mean_of_the_sound_speeds_in_km/s": 1.65, "highest_sound_speed_in_any_direction_in_km/s": 3.63, "lowest_sound_speed_in_any_direction_in_km/s": 0.91, "acoustic_impedance_of_a_polycrystal_in_MRayl": 16.4, "Debye_temperature_from_the_elastic_constants_in_K": 163, "least_lattice_thermal_conductivity_at_300_K_by_Cahill's_model_in_W/(m_K)": 0.35, "lattice_thermal_conductivity_at_300_K_by_Slack's_formula_in_W/(m_K)": 0.6}, "notes_on_the_results": {"notes": ["Sound, from the elastic constants by VASP's optB86b-vdW: in a polycrystal 2.83 km/s lengthwise and 1.53 in shear, from a bulk modulus of 28.3 GPa, a shear modulus of 13.5 GPa and a density of 5.81 g/cm³. Its acoustic impedance is 16.4 MRayl.", "The three waves' speeds in km/s are 2.31, 1.74 and 0.91 along a; 3.63, 2.00 and 0.91 along b; 3.00, 2.00 and 1.74 along c. Over all directions they range from 0.91 to 3.63.", "Debye temperature: 163 K, from a mean speed of 1.65 km/s, which is over the single crystal's directions and weights the slowest waves most.", "Cahill's model gives 0.35 W/(m K) at 300 K for the conductivity that its lattice would have as a glass, which is roughly the least that it could have.", "Slack's formula gives 0.59 W/(m K) at 300 K, for 20 atoms in the primitive cell and a Grüneisen parameter of 1.74, which is only guessed from Poisson's ratio, 0.29. No scattering of phonons was calculated."]}, "run_times": {"this_calculation": ["The learned potential PET-OMat, finite-difference Hessian to precondition DFT's relaxation, 7 runs (20 atoms): 10 to 12 s each on 4 vCPUs (AMD EPYC), summing to 76 s.", "VASP, optB86b-vdW relaxation in a fixed cell for the elastic constants, 7 runs (20 atoms, 96 k-points): from 7.0 min (2 steps) to 15 min (4 steps) on 32 vCPUs, summing to 83 min.", "VASP, optB86b-vdW single point for the elastic constants (20 atoms, 96 k-points): 4.1 min on 32 vCPUs (AMD EPYC).", "Together these used 47 vCPU-hours."]}}